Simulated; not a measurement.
{"title": "On bare amorphous HfO₂, one Hf atom takes 2 HCOO", "sort": "removal by an acid", "process": "A model of a step in thermal atomic layer etching. Materials and reagents are varied systematically, so this pair needn't be a known or workable etch.", "surface": "bare amorphous HfO₂. The reacting atom is one of the top Hf atoms, chosen for its low coordination. It starts with 5 O as neighbours.", "notation": "Each energy is that of its equation's right side less the left, so it's negative where energy is released. What isn't in square brackets is a gas.", "series": [{"series": "On oxides, a metal atom takes 2 HCOO", "what_changes": "the surface", "here": "bare amorphous HfO₂"}, {"series": "On bare amorphous HfO₂, one Hf atom takes 2 of an anionic ligand", "what_changes": "the ligand", "here": "HCOO"}, {"series": "On bare amorphous HfO₂, one Hf atom takes one HCOO after another", "what_changes": "their number", "here": 2}], "method": {"slab": "The slab was cut from a glass that the learned potential PET-MAD-S 1.6 quenched from the melt, and that r²SCAN+rVV10 relaxed to zero stress. Its lower part is held, and carries three split water molecules. That potential placed the water, and annealed the slab, and r²SCAN+rVV10 then chose among several forms. For this record DFT relaxed all but the 49 held atoms of the slab's 93 (Hf₂₈H₆O₅₉), in a periodic cell of 11.05 by 10.82 Å at 92° (1.19 nm²) that is 30 Å high.", "dft": "Plane-wave PAW DFT in our DFT code, with a cutoff of 570 eV (around which the plane waves fade out), the Γ point alone, Gaussian smearing of 0.02 eV and a dipole correction. Each gas is one molecule in a box, at the same cutoff. Structures were converged on r²SCAN+rVV10's own forces, to 0.03 eV/Å unless a doubt says otherwise, by our optimiser, in which a learned potential only chooses the next point. Each energy is then a single point with a search for lower electronic states, magnetic ones included. The values in HSE06-D3(BJ), rev-vdW-DF2, RPBE and ωB97M-V are such single points on r²SCAN+rVV10's structures, and not those methods' own minima or saddles. RPBE has no dispersion term, so can put a state that dispersion binds, as it does a large adsorbed molecule, far too high.", "search": "Each changed surface was searched with the potential PET-MAD-S 1.6, learned from r²SCAN without spin, with D3(BJ) added, in 432 to 528 relaxations from random starts, short hot dynamics, ligands placed anew, hops of anions and hops of protons. Only forms in which every ligand is whole and bonded to the reacting atom, and no other metal atom has moved by over 1.6 Å, were counted. Those counts include a deeper search, from new starts and with more moves of anions, for the surface with 1 HCOO on its Hf atom and 1 H on its O atoms and the surface with 2 HCOO on its Hf atom and 2 H on its O atoms. Molecules' shapes and spins were searched with the learned potential OrbMol-v2. DFT relaxed the lowest one or few of each, and its own lowest is given. A lower form may exist."}, "known_errors": ["This sort missed our check against whether acetylacetone etches oxide powders continuously, a little or not at all, which tests only an order. Over 9 cases, the energy of an atom's whole removal from one flat face in r²SCAN+rVV10 put 7 of 20 like pairs (35%) in the measured order, where the mark was 75% and chance gives 50%. So these energies alone don't tell which oxides an acid etches. No other acid was tested. Split afterwards, 4 of 6 pairs of one valence were right, but only 3 of the other 14. The likely reason is that these energies lack the entropy of the gas that is used up, and so favour a metal that takes more ligands.", "A search with twice the effort and another seed led DFT to a form of one of the changed surfaces over 0.1 eV lower in 11 of 46 repeated cases (by up to 1.33 eV). Those repeats were made without any deeper search. On halides, slabs with 1.5 to 2.1 times the atoms changed 12 cases' energies by 0.076 eV on average (2.1% of their mean size), and by at most 0.22. VASP, on the same structures and where it found the same total moments, changed 26 cases' energies by 0.035 eV on average (1.3% of their mean size), and by at most 0.18. A finer k-mesh changed 24 cases' energies by 0.007 eV on average (0.2% of their mean size), and by at most 0.08.", "With two or more ligands on the atom, one search alone can miss a far lower form. ", "Molecules and crystals passed our check of the changes between like cases, against measured or tabulated enthalpies, which include the vibrations that these energies lack. r²SCAN+rVV10's mean errors, with their shares of the enthalpies' mean size, were 0.17 eV (5%) for 19 sublimations of halides, 0.10 eV (9%) for 13 gaseous dimers and adducts, 0.31 eV (33%) for 9 gas reactions that each exchange two to four F for Cl (half of it from InF₃ alone) and 0.33 eV (35%) for 4 reactions that form gaseous acetylacetonates. In the first two groups its values mostly lie above the enthalpies. On r²SCAN+rVV10's structures the four shares were 4, 8, 50 and 52% in HSE06-D3(BJ); 11, 10, 39 and 46% in rev-vdW-DF2; 43, 42, 41 and 53% in RPBE; 4, 5, 35 and 24% in ωB97M-V.", "Energies are electronic ones, extrapolated to no smearing, with no zero-point, thermal or entropy terms and no spin–orbit coupling. They hold for this slab and coverage, and the slab's size wasn't varied for this case.", "These are differences between minima. No barrier was calculated, nor any decomposition of the ligands, and each gas is the one written molecule, though some would condense or form larger ones."], "doubts": ["This is one patch of 1.2 nm² of one glass, whose sites differ from each other and from other patches'."], "values": [{"quantity": "energy to take up the last ligand from its acid", "definition": "[the surface with 1 HCOO on its Hf atom and 1 H on its O atoms] + HCOOH → [the surface with 2 HCOO on its Hf atom and 2 H on its O atoms]", "eV": {"r²SCAN+rVV10": -1.9, "HSE06-D3(BJ)": -1.77, "rev-vdW-DF2": -1.54, "RPBE": -0.41, "ωB97M-V": -1.96}, "agreement": "The 4 methods with dispersion agree on the sign, and span 0.42 eV, or 22% of r²SCAN+rVV10's value. RPBE, without dispersion, has the same sign as r²SCAN+rVV10."}], "notes": ["In the search for the surface with 2 HCOO on its Hf atom and 2 H on its O atoms, the learned potential met a form 0.45 eV below its own lowest, in which a ligand was no longer bonded to the reacting atom, and which DFT didn't calculate. That form was passed over, so the state may be metastable."], "states": {"about": "All of these are r²SCAN+rVV10's, unless a key names another method. An atom's number is its place in the cell, and a bonded neighbour is any atom within about 1.3 times the sum of the covalent radii. A slab's gap and edges are those of the whole thin slab at its k-points, surface states and underside included, so they aren't the material's own. The dipole is the whole cell's, and is positive where its positive end is on top. Numbers differ from state to state. Positions are those of the reacting atom, its ligands and their bonded neighbours, or of the atoms around a vacancy, with the vacuum along +z.", "each": [{"state": "the starting surface", "formula": "Hf₂₈H₆O₅₉", "bonded_neighbours_Å": {"Hf84": "O68 2.01, O83 2.01, O54 2.02, O81 2.06, O78 2.22"}, "bonds_that_tie_it_to_the_surface_Å": {"Hf84": [2.01, 2.01, 2.02, 2.06, 2.22]}, "bader_charges_e": {"Hf84": 2.67}, "gap_eV": {"r²SCAN+rVV10": 4.29, "HSE06-D3(BJ)": 5.35}, "band_edges_from_the_vacuum_eV": {"r²SCAN+rVV10": {"highest_filled": -7.09, "lowest_empty": -2.8}, "HSE06-D3(BJ)": {"highest_filled": -7.79, "lowest_empty": -2.43}}, "dipole_e_Å": -0.37, "positions_Å": "O54 0.50 6.81 13.90; O68 3.05 8.14 14.26; O78 0.85 4.96 15.83; O81 3.36 5.31 15.56; O83 0.99 8.44 15.93; Hf84 1.97 6.80 15.29"}, {"state": "the surface with 1 HCOO on its Hf atom and 1 H on its O atoms", "formula": "Hf₂₈CH₈O₆₁", "other_starts_relaxed_by_dft_lie_higher_by_eV": [0.07, 0.1, 0.1], "bonded_neighbours_Å": {"Hf84": "O81 2.02, O68 2.03, O95 2.08, O54 2.14, O83 2.15, O78 2.21", "H94": "O82 0.96"}, "bonds_that_tie_it_to_the_surface_Å": {"Hf84": [2.02, 2.03, 2.14, 2.15, 2.21]}, "ligands'_bonds_to_metal_atoms_Å": ["HCOO: O95–Hf84 2.08, O97–Hf55 2.26"], "rise_from_its_starting_place_Å": 0.11, "bader_charges_e": {"Hf84": 2.73, "O95": -1.28, "O97": -1.26, "sum over the ligands": -0.73}, "gap_eV": {"r²SCAN+rVV10": 4.39, "HSE06-D3(BJ)": 5.49}, "dipole_e_Å": -0.03}, {"state": "the surface with 2 HCOO on its Hf atom and 2 H on its O atoms", "formula": "Hf₂₈C₂H₁₀O₆₃", "other_starts_relaxed_by_dft_lie_higher_by_eV": [0.05, 0.25, 0.27], "bonded_neighbours_Å": {"Hf84": "O81 1.94, O78 2.08, O68 2.08, O101 2.15, O96 2.29, O83 2.36, O54 2.56", "H98": "O82 0.96", "H103": "O83 0.96"}, "bonds_that_tie_it_to_the_surface_Å": {"Hf84": [1.94, 2.08, 2.08, 2.36, 2.56]}, "ligands'_bonds_to_metal_atoms_Å": ["HCOO: O94–Hf79 2.14, O96–Hf84 2.29", "HCOO: O99–Hf71 2.20, O101–Hf84 2.15"], "rise_from_its_starting_place_Å": 0.29, "bader_charges_e": {"Hf84": 2.75, "O94": -1.28, "O96": -1.26, "O99": -1.3, "O101": -1.28, "sum over the ligands": -1.49}, "gap_eV": {"r²SCAN+rVV10": 4.4, "HSE06-D3(BJ)": 5.5}, "band_edges_from_the_vacuum_eV": {"r²SCAN+rVV10": {"highest_filled": -6.29, "lowest_empty": -1.89}, "HSE06-D3(BJ)": {"highest_filled": -6.97, "lowest_empty": -1.47}}, "dipole_e_Å": 0.15, "positions_Å": "O54 0.35 6.95 13.92; O68 2.91 8.12 14.24; Hf71 7.42 6.58 15.30; O78 0.94 5.07 15.61; Hf79 1.89 3.24 15.11; O81 3.59 5.27 15.20; O82 3.07 10.71 16.71; O83 0.99 8.58 16.00; Hf84 2.29 6.66 15.58; O94 2.10 3.49 17.22; C95 2.11 4.51 17.98; O96 2.25 5.71 17.66; H97 1.98 4.30 19.05; H98 2.42 11.03 17.34; O99 5.78 7.85 16.02; C100 4.89 8.07 16.88; O101 3.69 7.70 16.82; H102 5.17 8.66 17.76; H103 0.88 8.85 16.92"}, {"state": "HCOOH", "formula": "CH₂O₂", "bonded_neighbours_Å": {"H1": "O2 0.97"}, "bader_charges_e": {"H1": 0.59, "O4": -1.21}}]}, "run_times": ["r²SCAN+rVV10 relaxation in our DFT code, with the learned potential PET-MAD choosing the steps, 9 runs (93 to 103 atoms): 36 to 77 s each on 16 vCPUs (AMD EPYC, Intel Xeon).", "r²SCAN+rVV10 single point in our DFT code, with a search for lower electronic states, 9 runs (93 to 103 atoms): 98 to 179 s each on 16 vCPUs (AMD EPYC).", "search for low forms with the learned potential PET-MAD and D3(BJ), 6 runs (96 to 103 atoms): 760 to 2,549 s each on 16 vCPUs (AMD EPYC, Intel Xeon).", "search for low forms with the learned potential PET-MAD and D3(BJ) (93 atoms): 1,671 s on 32 vCPUs (AMD EPYC).", "rev-vdW-DF2 single point in our DFT code, with a search for lower electronic states, 3 runs (93 to 103 atoms): 45 to 81 s each on 16 vCPUs (AMD EPYC).", "RPBE single point in our DFT code, with a search for lower electronic states, 3 runs (93 to 103 atoms): 38 to 56 s each on 16 vCPUs (AMD EPYC).", "HSE06-D3(BJ) single point in our DFT code, with a search for lower electronic states (93 atoms): 17 s on one H200.", "ωB97M-V single point in our DFT code, with a search for lower electronic states (93 atoms): 49 s on one H200.", "HSE06-D3(BJ) single point in our DFT code, with a search for lower electronic states, 2 runs (98 to 103 atoms): 20 to 21 s each on one H100.", "ωB97M-V single point in our DFT code, with a search for lower electronic states, 2 runs (98 to 103 atoms): 49 to 57 s each on one H100.", "search for a molecule's low forms with the learned potential OrbMol-v2 (5 atoms): 11 s on 8 vCPUs (AMD EPYC).", "r²SCAN+rVV10 relaxation of a molecule in our DFT code, with the learned potential OrbMol-v2 choosing the steps (5 atoms): 16 s on 16 vCPUs (AMD EPYC).", "r²SCAN+rVV10 single point of a molecule in our DFT code, with a search for lower electronic states (5 atoms): 40 s on 8 vCPUs (AMD EPYC).", "rev-vdW-DF2 single point of a molecule in our DFT code, with a search for lower electronic states (5 atoms): 21 s on 8 vCPUs (AMD EPYC).", "RPBE single point of a molecule in our DFT code, with a search for lower electronic states (5 atoms): 13 s on 8 vCPUs (AMD EPYC).", "HSE06-D3(BJ) single point of a molecule in our DFT code, with a search for lower electronic states (5 atoms): 28 s on 8 vCPUs (AMD EPYC).", "ωB97M-V single point of a molecule in our DFT code, with a search for lower electronic states (5 atoms): 72 s on 8 vCPUs (AMD EPYC)."]}